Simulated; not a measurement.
{"formula": "KBa4(BO3)3", "space_group": "Ama2", "property": "relaxed structure and formation energy", "method": {"name": "r²SCAN", "program": "dft", "known_error": "On oxides and halides in our tests, it missed measured formation enthalpies by 0.07 eV per atom and volumes by 1% on average. Its competing phases and elements may have used any of our builds. Put on one zero, their energies agreed within 0.13 meV per atom in nine of ten, but about one magnetic run in fifty ended in another state."}, "notes": ["A learned potential took the relaxation's first steps, and DFT finished it. No distortion of lower symmetry was looked for, except any that an order of spins or orbitals brings, so the crystal may be unstable against one.", "The hull is built from a list of measured and predicted phases of these elements, in the same method. Most of those were relaxed by a learned potential and then loosely by DFT, which in a few left the potential's cell as it was.", "A label such as Ba1 counts that element's sites, in the structure's order.", "The formation energy is relative to bcc K, bcc Ba, α-rhombohedral B and O₂ molecules.", "Our list of phases has no other structure of this formula, so none was compared.", "The gap in r²SCAN is typically 20 to 30% too narrow, by our tests."], "values": {"formation_energy_eV_per_atom": -2.92, "energy_above_hull_meV_per_atom": 0, "cohesive_energy_eV_per_atom": 6.05, "band_gap_eV": 4.47, "gap_is_direct": true, "least_direct_gap_eV": 4.47, "density_g_per_cm3": 4.75, "volume_Å3_per_atom": 15.72, "magnetic_order": "none", "dimensions_of_bonding": 3, "is_polar": true, "nearest_neighbours_Å": {"B–O": 1.36, "Ba–O": 2.69, "K–O": 2.81}, "neighbours": {"K": "7 O at 2.81 to 3.38 Å [3 more O at 3.60 to 3.65 Å]", "Ba1": "9 O at 2.76 to 3.04 Å", "Ba2 and Ba3": "8 O at 2.69 to 3.01 Å", "B1, B2 and B3": "3 O at 1.36 to 1.41 Å", "O1": "1 B at 1.38 Å, 3 Ba (2 at 2.75 and 1 at 2.82 Å) and 2 K at 3.04 Å", "O2": "1 B at 1.36 Å and 3 Ba (1 at 2.73 and 2 at 3.04 Å)", "O3": "1 B at 1.38 Å, 3 Ba (2 at 2.69 and 1 at 3.01 Å) and 1 K at 2.83 Å", "O4": "1 B at 1.39 Å and 4 Ba at 2.69 to 2.84 Å", "O5": "1 B at 1.41 Å, 4 Ba at 2.75 to 2.85 Å and 1 K at 2.81 Å", "O6": "1 B at 1.40 Å, 4 Ba at 2.69 to 2.87 Å and 1 K at 3.38 Å"}, "shortest_distances_of_other_pairs_Å": {"K–B": 2.9, "Ba–B": 3.04, "K–Ba": 3.48, "Ba–Ba": 3.76}, "lowest_mixture_of_other_formulas": [{"formula": "Ba3(BO3)2", "space_group": "C2/c", "share_of_atoms": 0.647, "formation_energy_eV_per_atom": -3.026, "structure_is_from": "our own calculations"}, {"formula": "KBaBO3", "space_group": "C2/m", "share_of_atoms": 0.353, "formation_energy_eV_per_atom": -2.691, "structure_is_from": "OQMD"}], "energy_above_that_mixture_meV_per_atom": -12}, "structure": {"cell": {"a": 11.514, "b": 12.566, "c": 7.387}, "sites": [["K", "4b", 0.25, 0.075, -0.0062], ["Ba", "4a", 0, 0, 0.4097], ["Ba", "4b", 0.25, 0.3626, 0.1906], ["Ba", "8c", 0.0324, 0.2839, 0.5602], ["B", "4a", 0, 0, 0.8409], ["B", "4b", 0.25, 0.1275, 0.3762], ["B", "4b", 0.25, 0.3321, 0.7796], ["O", "4a", 0, 0, 0.0278], ["O", "4b", 0.25, 0.0513, 0.5079], ["O", "4b", 0.25, 0.3584, 0.5983], ["O", "8c", 0.0243, 0.4069, 0.2467], ["O", "8c", 0.1464, 0.1669, 0.3011], ["O", "8c", 0.1461, 0.3162, 0.873]], "relaxed_in": "r²SCAN", "before_relaxation": {"source": "a guess, made by putting other elements into another crystal's structure, and relaxing or resizing it with learned potentials", "space_group": "Ama2", "cell": {"a": 11.528, "b": 12.582, "c": 7.397}, "sites": [["K", "4b", 0.25, 0.0672, 0], ["Ba", "4a", 0, 0, 0.4131], ["Ba", "4b", 0.25, 0.3603, 0.1873], ["Ba", "8c", 0.0322, 0.2847, 0.5601], ["B", "4a", 0, 0, 0.8409], ["B", "4b", 0.25, 0.1265, 0.3788], ["B", "4b", 0.25, 0.3305, 0.7791], ["O", "4a", 0, 0, 0.0275], ["O", "4b", 0.25, 0.0495, 0.5086], ["O", "4b", 0.25, 0.3557, 0.5976], ["O", "8c", 0.0251, 0.4072, 0.2471], ["O", "8c", 0.1464, 0.1661, 0.3039], ["O", "8c", 0.1461, 0.3153, 0.8718]]}}, "notes_on_the_results": {"notes": ["Through its 9 O, Ba1 shares faces with 6 Ba, edges with 3 B, and corners with 6 Ba and 3 B. Through their 8 O, Ba2 and Ba3 each share faces with 6 Ba, edges with 2 B, and corners with 4 Ba and 4 B. Through its 3 O, each B shares edges with 3 Ba, and corners with 5 Ba. That count leaves out K.", "The relaxed crystal is itself among the listed phases, one built by analogy with a form of KCa₄B₃O₉.", "No moments survive from a start with parallel spins.", "The band gap is direct, at Γ."]}, "run_times": {"relaxation_and_ground_state": ["The learned potential PET-MAD, first guess at the structure, which DFT may not use (34 atoms): 15 s on 4 vCPUs (AMD EPYC).", "r²SCAN single point (34 atoms, 18 k-points, spin-polarised): 58 s on 4 vCPUs (Intel Xeon).", "r²SCAN single point (34 atoms, 96 k-points): 15 s on 16 vCPUs (AMD EPYC).", "r²SCAN relaxation (34 atoms, 18 k-points, 5 steps): 21 s on 16 vCPUs (Intel Xeon).", "r²SCAN single point with band energies, 2 runs (34 atoms, 18 k-points): 14 s (bands at 12 k-points) and 27 s (bands at 42 k-points) on 16 vCPUs (Intel Xeon).", "Together these used 25 vCPU-minutes."]}}